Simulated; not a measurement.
{"formula": "MoSeS", "space_group": "P-3m1", "property": "point defect", "of": {"defect": "S vacancy"}, "method": {"name": "HSE06 supercell at one k-point, with the atoms held where r²SCAN+rVV10 left them after a search in PBEsol, and corrected for its size", "program": "VASP 6.6.1, with our DFT code for the band gap and the permittivities, and pydefect 0.10.1 for the correction", "known_error": "Seven anion vacancies' levels were 0.5 eV from measured ones on average."}, "notes": ["Charges from +2 to −2 were calculated, in a supercell of 54 atoms whose images lie 9.7 Å apart. There, at one mean-value k-point, away from Γ, VASP relaxed nine defect structures with PBEsol, and then, with r²SCAN+rVV10, the best at each charge that the defect held. A relaxation stops, often at its first step in the second functional, once it is predicted to gain under 4 meV more in the first or 8 meV in the second, and that gain is counted. One that runs out of steps may have up to 50 meV left. The size correction (after Kumagai and Oba) uses a static permittivity of 6.1 to 15.8 by axis."], "caution": "The crystal's structure or ground state is in some doubt; see the notes after the results.", "structure": {"cell": {"a": 3.241, "c": 12.871}, "sites": [["Mo", "2c", 0, 0, 0.2375], ["Se", "2d", "1/3", "2/3", 0.3688], ["S", "2d", "1/3", "2/3", 0.1193]], "relaxed_in": "r²SCAN+rVV10", "starting_structure": "a calculated one from the Materials Project"}, "values": {"host_band_gap_eV": 1.29, "stable_charges": [0, -1], "transition_levels": [{"charges": "0/-1", "above_valence_band_eV": 0.89, "below_conduction_band_eV": 0.4}]}, "ground_state": {"method": "r²SCAN+rVV10", "program": "our DFT code", "energy_above_hull_meV_per_atom": 16, "magnetic_order": "none"}, "notes_on_the_results": {"notes": ["VASP then ran HSE06 on three of the defect's structures and on the perfect cell, with the atoms held. Those are the states that were stable in r²SCAN or might become so, and the hybrid hasn't tested any other charge. The valence-band top is the perfect cell's highest level, moved by r²SCAN's step from its k-point to the true top, and the gap of 1.3 eV is HSE06's by our DFT code.", "As the Fermi level rises through the gap, the defect's charge goes from 0 to −1. (0/−1) lies 0.89 eV above the valence-band top and 0.40 eV below the conduction-band bottom. No positive state was found to be stable in the gap.", "Counting from the valence-band top, the study from r²SCAN+rVV10's energies, in the same gap, has (0/−1) at 0.94 eV.", "At a charge of 0, its 3 nearest Mo (at first 2.41 Å away) move about 0.05 Å inwards. At a charge of −1, with one unpaired electron and 86% of the atoms' spin on three Mo, its 3 nearest Mo (at first 2.41 Å away) move by under 0.05 Å on average.", "The remaining notes are on the crystal's structure and ground state.", "At its size, the gap in r²SCAN+rVV10 is typically 20 to 40% too narrow, by our tests, and can be under half the real one."]}, "run_times": {"this_property": ["Our DFT code, r²SCAN single point, 2 runs (6 atoms): 4 s (98 k-points) and 16 s (432 k-points) on 4 vCPUs.", "Our DFT code, r²SCAN single point with band energies, 4 runs (6 atoms, 225 k-points): from 3 s (bands at 21 k-points) to 8 s (bands at 31 k-points) on 4 vCPUs, summing to 25 s.", "Our DFT code, HSE06 single point with band energies (6 atoms, 225 k-points, bands at 3 k-points): 1.7 min on 16 vCPUs (Intel Xeon).", "Our DFT code, HSE06 single point (6 atoms, 225 k-points): 18 s on 16 vCPUs (AMD EPYC).", "Our DFT code, r²SCAN DFPT Γ-point phonons, permittivity and Born charges with their ground state (6 atoms, 225 k-points, further k-points of its own for the field's response): 49 s on 4 vCPUs (Intel Xeon 6975P-C).", "pydefect, finite-size charge corrections, 11 runs: 2 to 4 s each on 4 vCPUs, summing to 34 s.", "Its runs, timed or not, include those on the perfect crystal, and the semilocal search for the defect's structures."]}}